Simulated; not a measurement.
{"formula": "NiPtRhO6", "space_group": "P-31c", "property": "magnetic ground state among collinear orders", "method": {"name": "r²SCAN+U (U = 2.4 eV on Ni)", "program": "dft", "known_error": "On oxides and halides with a U in our tests, it told rightly whether a magnet has a net moment or is an antiferromagnet in 158 of 184, missed measured ordered moments by 0.3 μB on average, and gave an order to 10 of 11 that really have none. Its competing phases and elements may have used any of our builds. Put on one zero, their energies agreed within 0.13 meV per atom in nine of ten, but about one magnetic run in fifty ended in another state."}, "notes": ["The moments are spins alone, and a site's is that within a sphere whose radius is about 0.4 of its atom's shortest bond. That holds only a third to three quarters of a 4d or 5d ion's spin.", "The values with spin–orbit coupling rest on a further run, with no atom moved and the spins started along c. All the others leave it out.", "The magnetic orders were compared without spin–orbit coupling, which is strong on Rh, and can change which is lowest."], "caution": "Some of these results are doubtful; see the notes after them.", "structure": {"cell": {"a": 5.066, "c": 8.521}, "sites": [["Ni", "2b", 0, 0, 0], ["Pt", "2c", "1/3", "2/3", 0.25], ["Rh", "2d", "2/3", "1/3", 0.25], ["O", "12i", 0.0035, 0.3503, 0.6255]], "relaxed_in": "r²SCAN+U (U = 2.4 eV on Ni)", "starting_structure": "a calculated one from the Alexandria database"}, "values": {"magnetic_order": "ferrimagnetic", "kind_of_order_is_decided_in_this_method": false, "net_moment_μB_per_formula_unit": 1.0, "magnetisation_T": 0.12, "site_moments_μB": {"Ni": -1.61, "Pt": 0.23, "Rh": 0.73, "O": 0.23}, "spin_polarisation_at_fermi_level_percent": -100, "whole_band_gap_of_the_insulating_spin_eV": 2.31, "with_spin_orbit": {"sizes_of_spin_moments_μB": {"Ni": 1.61, "Pt": 0.22, "Rh": 0.73, "O": 0.22}, "net_spin_moment_μB_per_formula_unit": 0.91}, "without_it_on_the_same_k_points": {"sizes_of_spin_moments_μB": {"Ni": 1.61, "Pt": 0.23, "Rh": 0.74, "O": 0.23}, "net_spin_moment_μB_per_formula_unit": 1.0}, "list_of_orders": [{"order": "parallel spins", "energy_meV_per_magnetic_atom": 0}, {"order": "the ground state's order (spins opposed in all of the Ni–Rh pairs at 3.62 Å, none of the Ni–Ni pairs at 4.23 Å and none at 5.09 Å)", "energy_meV_per_magnetic_atom": 7.4}, {"order": "spins opposed in half of the Ni–Rh pairs at 3.62 Å, all of the Ni–Ni pairs at 4.23 Å and none at 5.09 Å", "energy_meV_per_magnetic_atom": 9.8}]}, "ground_state": {"method": "r²SCAN+U", "program": "dft", "energy_above_hull_meV_per_atom": 100}, "notes_on_the_results": {"notes": ["By their coarse meshes of k-points, the list's energies can be several meV off.", "The polarisation is averaged over about 0.1 eV, and is negative since it favours the minority spin.", "The magnetic order is undecided, since the lowest states are too close to rank with confidence. One of them has a net moment of 5.0 μB per formula unit, and the values are for another. Spins are opposed in all of the Ni–Rh pairs at 3.62 Å and in none of the Ni–Ni pairs at 4.26 Å.", "This is the lowest state found from 24 collinear starts. The list's distances and energies, per Ni or Rh atom, are from rougher runs with fewer k-points, on the structure relaxed from parallel spins. With the two compared states relaxed and with the full k-points, this state lies 0.8 meV per Ni or Rh atom below parallel spins. The list leaves out further states, from +52 up.", "The Ni and Rh ions lie on a symmetry axis and, by a rough count from the net moment, may have their d level partly filled, and no run started from a Jahn–Teller distortion that alternates from ion to ion. So r²SCAN+U could have missed a gap that needs such a distortion, or an order of the orbitals or charges.", "The electrons with a U may settle in several states, and this is the lowest that a search found in this cell.", "It is a half-metal, with its gap in the majority spin.", "The crystal comes out as a metal with its U, which suits insulators: a U favours moments, and an order of charges or orbitals that would open a gap can be missed."]}}